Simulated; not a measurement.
{"material": "TiCu₂Al on In₂AsP(001)", "family": "metallic compounds on III–V and II–VI semiconductors", "design": {"semiconductor": "In2AsP", "face": "(001)", "contact": "TiCu2Al"}, "name": "TiCu₂Al on In₂AsP(001)", "semiconductor": "In2AsP", "semiconductor_face": "(001)", "contact": "TiCu2Al", "contact_structure": "relaxed from COD 1541231", "contact_space_group": "Fm-3m", "spin": "none, so any magnetic order is left out", "terminating_element": null, "segregated_element": null, "method": "Periodic cells of alternating semiconductor and contact, each with two interfaces and its own orientation of the contact, which takes the strain. The learned potential PET-MAD chose each cell's endings and arrangement. Our DFT code then relaxed all but the semiconductor's middle in r²SCAN (PAW, 480 eV). A barrier joins r²SCAN's Fermi level to the bulk's HSE06 band edges through the electrostatic potential in that middle, with spin–orbit coupling in the valence edge. It and the interface energy are means of the cell's two interfaces. The interface energy is against the bulk semiconductor and the strained contact, whose strain energy is the learned potential's, at the chemical potentials given, which are in the middle of any range that is left free, and against the pure element for any added atoms. That with no reservoir has each cell at the potentials that favour it least, of those that the two crystals allow with the difference between the two mixed elements held as given. A relaxation has settled once its forces are under 0.12 eV/Å and the next step promises under 0.03 eV, or once they are under 0.35 eV/Å and two steps have gained under 0.03 eV.", "check_against_measurements": {"summary": "This method failed its comparison with measurements on such contacts. Against 47 published barriers of cleanly laid contacts on III–V crystals, nearly all pure metals and two on an antimony-covered face, it was 0.30 eV off (root mean square), and 0.19 eV too low on average. The difference between two contacts on one crystal was 0.22 eV off, which is worse than the 0.17 eV of predicting none, though the difference between two semiconductors under one metal did beat that. These compounds, the ordered alloys and interface energies are unchecked. So these values are this method's, and aren't known to be a real contact's.", "properties": {}}, "notes": ["arsenic's chemical potential is against its layers as r²SCAN relaxed them, which lie much further apart than in grey arsenic", "every interface is clean and at 0 K; the search lets the outer 3 to 4 Å of each crystal mix, which for a reactive metal can take up most or all of the contact, as that may be only 11 Å thick", "the search is short and can miss the lowest arrangement, and the barriers have no image lowering or band bending", "the k-mesh is shifted to leave out the zone's centre, so states at a band's very edge aren't sampled; a negative barrier means that the Fermi level lies in the band, and its size is rough", "VASP supplied the band edges' small steps from the k-mesh to the true extrema, and the spin–orbit shift", "the two mixed elements' chemical potentials differ as the energies of formation of InAs and InP do, or as nearly as the contact allows", "In₂AsP is an ordered crystal, which stands for the alloy with equal parts"], "caution": "Some of these results are doubtful; see the notes after them.", "electron_barrier_eV": -0.18, "hole_barrier_eV": 0.93, "hse06_band_gap_eV": 0.75, "interface_energy_J_per_m2": 0.72, "interface_energy_with_no_reservoir_J_per_m2": 1.07, "values_are": "means over the cells", "cells_without_a_result": 0, "barrier_standard_error_eV": 0.16, "barrier_standard_error_is": "from the difference between a cell's two interfaces", "chemical_potentials_against_the_elements_eV": {"In": -0.37, "As": -0.39, "P": -0.37, "Ti": -0.46, "Cu": -0.23, "Al": -0.46}, "cells": [{"contact_face": "(100)", "contact_strains_percent": [0.4, 0.4], "area_angstrom2": 36.1, "formula": "Al8As10Cu17In18P10Ti8", "electron_barrier_eV": -0.14, "hole_barrier_eV": 0.89, "interface_energy_J_per_m2": 0.59, "rough_electron_barriers_at_the_semiconductors_upper_and_lower_faces_from_the_field_in_its_middle_eV": [-0.46, 0.17], "k_mesh": [4, 4, 1], "largest_force_eV_per_angstrom": 0.041, "relaxation_settled": true, "thickest_mixed_layer_angstrom": 0.0, "contact_atoms": 33, "contact_atoms_over_3.6_angstrom_from_the_semiconductors": 24, "structure_from_the_learned_potential": {"lattice_angstrom": [[4.247, 4.248, 0.0], [-4.247, 4.248, 0.0], [-0.003, 4.219, 41.218]], "species": ["Cu", "Cu", "Cu", "Cu", "Al", "Al", "Ti", "Ti", "Cu", "Cu", "P", "P", "In", "In", "As", "As", "In", "In", "P", "P", "In", "In", "As", "As", "In", "In", "P", "P", "In", "In", "As", "As", "In", "In", "P", "P", "In", "In", "As", "As", "In", "In", "P", "P", "In", "In", "As", "As", "Cu", "Cu", "Cu", "Ti", "Ti", "Al", "Al", "Cu", "Cu", "Cu", "Cu", "Ti", "Al", "Ti", "Al", "Cu", "Cu", "Cu", "Cu", "Ti", "Al", "Ti", "Al"], "cartesian_positions_angstrom": [[-2.127, 2.138, -17.543], [2.119, 2.136, -17.538], [0.003, 4.257, -17.524], [-4.243, 4.258, -17.516], [2.124, 4.261, -16.067], [-2.121, 4.259, -16.066], [-0.002, 6.383, -15.993], [-0.005, 2.137, -15.992], [2.12, 2.133, -14.567], [2.119, 6.381, -14.564], [-0.004, 6.377, -13.524], [-0.002, 2.129, -13.523], [0.003, 4.254, -12.054], [-4.245, 4.254, -12.054], [2.126, 4.251, -10.505], [-2.121, 4.251, -10.505], [2.123, 2.127, -8.951], [2.123, 6.375, -8.951], [0.0, 6.372, -7.501], [0.0, 2.124, -7.501], [0.0, 0.0, -6.048], [0.0, 4.248, -6.048], [2.124, 4.248, -4.501], [-2.124, 4.248, -4.501], [2.124, 2.124, -2.952], [2.124, 6.372, -2.952], [0.0, 6.372, -1.5], [0.0, 2.124, -1.5], [0.0, 0.0, -0.047], [0.0, 4.248, -0.047], [2.124, 4.248, 1.5], [-2.124, 4.248, 1.5], [2.124, 2.124, 3.048], [2.124, 6.372, 3.048], [0.0, 6.372, 4.501], [0.0, 2.124, 4.501], [0.0, 0.0, 5.954], [0.0, 4.248, 5.954], [2.124, 4.248, 7.501], [-2.124, 4.248, 7.501], [2.12, 2.125, 9.034], [2.118, 6.372, 9.034], [-0.004, 2.088, 10.501], [-0.005, 6.394, 10.505], [-0.008, 4.239, 11.878], [-0.008, 8.491, 11.987], [2.044, 4.239, 13.586], [-2.057, 4.236, 13.588], [-2.124, 6.363, 14.798], [2.113, 6.36, 14.801], [-0.006, 8.462, 14.839], [-2.047, 4.235, 16.24], [2.033, 4.233, 16.241], [-0.004, 2.113, 16.295], [-0.005, 6.342, 16.302], [-0.005, 8.475, 17.729], [2.122, 6.358, 17.759], [-2.128, 6.356, 17.763], [-0.007, 4.224, 17.798], [-0.004, 2.092, 19.251], [-2.134, 4.232, 19.236], [-0.003, 6.365, 19.252], [2.127, 4.232, 19.235], [-0.002, 4.228, 20.718], [-0.001, 8.476, 20.741], [-2.128, 6.355, 20.721], [2.12, 6.355, 20.721], [2.119, 4.232, 22.19], [-0.004, 6.35, 22.212], [-2.122, 4.23, 22.192], [-0.005, 2.109, 22.213]]}, "structure_relaxed_in_r2scan": {"lattice_angstrom": [[4.247, 4.248, 0.0], [-4.247, 4.248, 0.0], [-0.002, 4.218, 41.13]], "species": ["Cu", "Cu", "Cu", "Cu", "Al", "Al", "Ti", "Ti", "Cu", "Cu", "P", "P", "In", "In", "As", "As", "In", "In", "P", "P", "In", "In", "As", "As", "In", "In", "P", "P", "In", "In", "As", "As", "In", "In", "P", "P", "In", "In", "As", "As", "In", "In", "P", "P", "In", "In", "As", "As", "Cu", "Cu", "Cu", "Ti", "Ti", "Al", "Al", "Cu", "Cu", "Cu", "Cu", "Ti", "Al", "Ti", "Al", "Cu", "Cu", "Cu", "Cu", "Ti", "Al", "Ti", "Al"], "cartesian_positions_angstrom": [[-2.125, 2.14, -17.516], [2.122, 2.14, -17.513], [-0.001, 4.263, -17.492], [-4.249, 4.263, -17.485], [2.121, 4.264, -16.077], [-2.124, 4.263, -16.077], [-0.001, 6.39, -16.002], [-0.002, 2.136, -16.002], [2.123, 2.139, -14.585], [2.123, 6.386, -14.585], [-0.001, 6.384, -13.526], [-0.0, 2.136, -13.526], [0.0, 4.26, -12.06], [-4.247, 4.26, -12.06], [2.124, 4.254, -10.501], [-2.123, 4.254, -10.501], [2.124, 2.13, -8.957], [2.124, 6.378, -8.957], [0.0, 6.372, -7.501], [0.0, 2.124, -7.501], [0.0, 0.0, -6.048], [0.0, 4.248, -6.048], [2.124, 4.248, -4.501], [-2.124, 4.248, -4.501], [2.124, 2.124, -2.952], [2.124, 6.372, -2.952], [0.0, 6.372, -1.5], [0.0, 2.124, -1.5], [0.0, 0.0, -0.047], [0.0, 4.248, -0.047], [2.124, 4.248, 1.5], [-2.124, 4.248, 1.5], [2.124, 2.124, 3.048], [2.124, 6.372, 3.048], [0.0, 6.372, 4.501], [0.0, 2.124, 4.501], [0.0, 0.0, 5.954], [0.0, 4.248, 5.954], [2.124, 4.248, 7.501], [-2.124, 4.248, 7.501], [2.122, 2.124, 9.043], [2.121, 6.371, 9.043], [-0.002, 2.104, 10.506], [-0.002, 6.382, 10.507], [-0.004, 4.242, 11.914], [-0.003, 8.49, 11.984], [2.067, 4.236, 13.606], [-2.074, 4.236, 13.606], [-2.126, 6.36, 14.822], [2.117, 6.36, 14.822], [-0.004, 8.477, 14.869], [-2.065, 4.234, 16.258], [2.058, 4.234, 16.258], [-0.004, 2.127, 16.314], [-0.004, 6.34, 16.318], [-0.003, 8.482, 17.707], [2.121, 6.359, 17.751], [-2.129, 6.359, 17.752], [-0.004, 4.232, 17.761], [-0.004, 2.108, 19.258], [-2.133, 4.234, 19.209], [-0.004, 6.357, 19.257], [2.127, 4.234, 19.208], [-0.003, 4.232, 20.692], [-0.003, 8.48, 20.696], [-2.127, 6.358, 20.692], [2.12, 6.357, 20.692], [2.124, 4.233, 22.106], [-0.003, 6.354, 22.176], [-2.13, 4.233, 22.106], [-0.004, 2.111, 22.176]]}}, {"contact_face": "(100)", "contact_strains_percent": [0.4, 0.4], "area_angstrom2": 90.2, "formula": "Al25As25Cu40In45P25Ti26", "electron_barrier_eV": -0.22, "hole_barrier_eV": 0.97, "interface_energy_J_per_m2": 0.84, "k_mesh": [4, 4, 1], "largest_force_eV_per_angstrom": 0.11, "relaxation_settled": true, "thickest_mixed_layer_angstrom": 0.9, "contact_atoms": 91, "contact_atoms_over_3.6_angstrom_from_the_semiconductors": 62, "structure_from_the_learned_potential": {"lattice_angstrom": [[-8.495, 4.248, 0.0], [-4.247, -8.496, 0.0], [-3.792, -1.278, 42.113]], "species": ["Ti", "Ti", "Ti", "Ti", "Ti", "Al", "Al", "Al", "Al", "Al", "Cu", "Cu", "Cu", "Cu", "Cu", "Cu", "Cu", "Cu", "Cu", "Cu", "Al", "Al", "Al", "Al", "Al", "Ti", "Ti", "Ti", "Ti", "Ti", "P", "P", "P", "P", "P", "In", "In", "In", "In", "In", "As", "As", "As", "As", "As", "In", "In", "In", "In", "In", "P", "P", "P", "P", "P", "In", "In", "In", "In", "In", "As", "As", "As", "As", "As", "In", "In", "In", "In", "In", "P", "P", "P", "P", "P", "In", "In", "In", "In", "In", "As", "As", "As", "As", "As", "In", "In", "In", "In", "In", "P", "P", "P", "P", "P", "In", "In", "In", "In", "In", "As", "As", "As", "As", "As", "In", "In", "In", "In", "In", "P", "P", "P", "P", "P", "In", "In", "In", "In", "In", "Ti", "As", "As", "As", "As", "As", "Ti", "Ti", "Ti", "Ti", "Ti", "Al", "Al", "Al", "Al", "Al", "Cu", "Cu", "Cu", "Cu", "Cu", "Cu", "Cu", "Cu", "Cu", "Cu", "Al", "Al", "Al", "Ti", "Al", "Ti", "Ti", "Ti", "Al", "Ti", "Cu", "Cu", "Cu", "Cu", "Cu", "Cu", "Cu", "Cu", "Cu", "Cu", "Ti", "Ti", "Ti", "Ti", "Ti", "Al", "Al", "Al", "Al", "Al", "Cu", "Cu", "Cu", "Cu", "Cu", "Cu", "Cu", "Cu", "Cu", "Cu"], "cartesian_positions_angstrom": [[-6.37, 0.014, -18.051], [-7.182, -5.922, -18.023], [-9.808, -2.542, -18.02], [-3.786, -3.39, -18.015], [-0.458, -0.83, -18.02], [-10.209, -5.518, -18.015], [-6.776, -2.947, -18.009], [-4.247, -6.358, -17.979], [-3.349, -0.444, -17.964], [-9.39, 0.476, -17.963], [-4.631, 1.28, -16.645], [-8.11, -1.252, -16.643], [-8.497, -4.235, -16.576], [-7.723, 1.764, -16.55], [-5.007, -1.731, -16.546], [-5.488, -4.572, -16.513], [-11.494, -3.904, -16.509], [-5.924, -7.63, -16.492], [-2.571, -5.086, -16.493], [-2.125, -2.107, -16.371], [-6.372, 0.012, -15.27], [-9.905, -2.628, -15.145], [-7.083, -5.836, -15.147], [-0.372, -0.759, -14.982], [-3.877, -3.458, -14.98], [-6.961, -2.832, -14.958], [-5.781, 2.854, -14.953], [-4.248, -6.355, -14.886], [-9.343, 0.203, -14.803], [-3.402, -0.17, -14.8], [-2.121, -2.105, -13.94], [-5.192, -1.56, -13.899], [-7.55, 1.584, -13.9], [-8.417, -6.377, -13.284], [-8.57, -2.111, -13.28], [-4.26, -7.887, -12.372], [-4.216, -4.838, -12.368], [-8.502, 0.064, -11.809], [-4.242, -0.046, -11.796], [-8.486, -4.242, -11.752], [-10.786, -4.225, -10.563], [-6.189, -4.261, -10.557], [-1.958, -0.013, -10.554], [-2.282, -4.226, -10.549], [-6.374, 0.007, -10.345], [-6.384, 2.213, -8.911], [-10.626, -2.106, -8.964], [-6.364, -6.382, -8.963], [-6.359, -2.199, -8.911], [-2.124, -2.118, -8.954], [-8.495, -6.372, -7.501], [-8.495, -2.124, -7.501], [-4.247, -6.372, -7.501], [-4.247, -2.124, -7.501], [-8.495, 2.124, -7.501], [-8.495, -4.248, -6.048], [-8.495, 0.0, -6.048], [-4.247, -4.248, -6.048], [-4.247, 0.0, -6.048], [0.0, 0.0, -6.048], [-10.618, -4.248, -4.501], [-10.618, 0.0, -4.501], [-6.371, -4.248, -4.501], [-6.371, 0.0, -4.501], [-2.124, 0.0, -4.501], [-6.371, 2.124, -2.952], [-10.618, -2.124, -2.952], [-6.371, -6.372, -2.952], [-6.371, -2.124, -2.952], [-2.124, -2.124, -2.952], [-8.495, -6.372, -1.5], [-8.495, -2.124, -1.5], [-4.247, -6.372, -1.5], [-4.247, -2.124, -1.5], [-8.495, 2.124, -1.5], [-8.495, -4.248, -0.047], [-8.495, 0.0, -0.047], [-4.247, -4.248, -0.047], [-4.247, 0.0, -0.047], [0.0, 0.0, -0.047], [-10.618, -4.248, 1.5], [-10.618, 0.0, 1.5], [-6.371, -4.248, 1.5], [-6.371, 0.0, 1.5], [-2.124, 0.0, 1.5], [-6.371, 2.124, 3.048], [-10.618, -2.124, 3.048], [-6.371, -6.372, 3.048], [-6.371, -2.124, 3.048], [-2.124, -2.124, 3.048], [-8.495, -6.372, 4.501], [-8.495, -2.124, 4.501], [-4.247, -6.372, 4.501], [-4.247, -2.124, 4.501], [-8.495, 2.124, 4.501], [-8.495, -4.248, 5.954], [-8.495, 0.0, 5.954], [-4.247, -4.248, 5.954], [-4.247, 0.0, 5.954], [0.0, 0.0, 5.954], [-10.618, -4.248, 7.501], [-10.618, 0.0, 7.501], [-6.371, -4.248, 7.501], [-6.371, 0.0, 7.501], [-2.124, 0.0, 7.501], [-6.302, 2.148, 9.103], [-10.712, -2.133, 9.015], [-6.42, -6.408, 9.04], [-6.481, -2.138, 9.006], [-2.032, -2.093, 9.005], [-4.267, -2.199, 10.306], [-8.441, 2.442, 10.522], [-8.627, -2.069, 10.476], [-4.311, -6.51, 10.55], [-8.379, -6.368, 10.682], [-8.688, 0.216, 11.604], [-4.314, -4.281, 11.689], [-4.508, -0.188, 11.753], [-12.282, -4.11, 12.392], [-9.187, -3.036, 12.812], [-7.063, -6.388, 12.889], [-6.71, -0.31, 13.226], [-2.227, -0.415, 13.325], [-6.42, -3.922, 13.321], [-2.275, -4.065, 13.336], [-9.307, -5.924, 13.903], [-10.71, -4.11, 14.97], [-1.573, -2.351, 15.059], [-4.573, -4.836, 15.055], [-6.996, -1.914, 15.116], [-3.724, 0.716, 15.206], [-5.023, -7.868, 15.17], [-6.864, 1.211, 15.199], [-10.062, -1.279, 15.219], [-7.588, -4.772, 15.387], [-4.252, -2.093, 15.44], [-8.094, 2.964, 16.512], [-3.358, -6.636, 16.606], [-8.499, 0.022, 16.643], [-8.877, -3.017, 16.662], [-5.172, 2.52, 16.66], [-6.246, -6.336, 16.701], [-5.553, -0.367, 16.785], [-2.906, -3.828, 16.82], [-2.471, -0.793, 16.878], [-5.894, -3.469, 16.889], [-10.625, -4.235, 18.104], [-7.22, -1.695, 18.18], [-9.698, 1.719, 18.184], [-4.987, -8.043, 18.152], [-3.804, 0.9, 18.198], [-6.823, 1.317, 18.168], [-10.132, -1.291, 18.179], [-7.665, -4.71, 18.2], [-4.604, -5.11, 18.227], [-4.212, -2.091, 18.27], [-8.467, 0.01, 19.664], [-11.827, -2.546, 19.678], [-2.453, -0.795, 19.647], [-5.945, -3.419, 19.652], [-9.376, -5.936, 19.682], [-5.541, -0.365, 19.64], [-8.906, -2.989, 19.662], [-8.031, 3.008, 19.689], [-2.893, -3.835, 19.659], [-6.315, -6.387, 19.656], [-9.731, 1.709, 21.158], [-4.632, -5.092, 21.145], [-3.797, 0.858, 21.139], [-7.19, -1.687, 21.135], [-10.592, -4.224, 21.164], [-4.215, -2.099, 21.113], [-7.618, -4.68, 21.128], [-6.778, 1.29, 21.164], [-10.15, -1.269, 21.163], [-5.057, -8.056, 21.162], [-2.973, -3.801, 22.617], [-6.342, -6.361, 22.62], [-5.491, -0.42, 22.624], [-8.848, -2.974, 22.625], [-8.039, 2.99, 22.657], [-8.43, -0.001, 22.664], [-11.891, -2.53, 22.67], [-2.539, -0.851, 22.626], [-5.914, -3.387, 22.574], [-9.293, -5.922, 22.624]]}, "structure_relaxed_in_r2scan": {"lattice_angstrom": [[-8.495, 4.248, 0.0], [-4.247, -8.496, 0.0], [-3.789, -1.277, 42.154]], "species": ["Ti", "Ti", "Ti", "Ti", "Ti", "Al", "Al", "Al", "Al", "Al", "Cu", "Cu", "Cu", "Cu", "Cu", "Cu", "Cu", "Cu", "Cu", "Cu", "Al", "Al", "Al", "Al", "Al", "Ti", "Ti", "Ti", "Ti", "Ti", "P", "P", "P", "P", "P", "In", "In", "In", "In", "In", "As", "As", "As", "As", "As", "In", "In", "In", "In", "In", "P", "P", "P", "P", "P", "In", "In", "In", "In", "In", "As", "As", "As", "As", "As", "In", "In", "In", "In", "In", "P", "P", "P", "P", "P", "In", "In", "In", "In", "In", "As", "As", "As", "As", "As", "In", "In", "In", "In", "In", "P", "P", "P", "P", "P", "In", "In", "In", "In", "In", "As", "As", "As", "As", "As", "In", "In", "In", "In", "In", "P", "P", "P", "P", "P", "In", "In", "In", "In", "In", "Ti", "As", "As", "As", "As", "As", "Ti", "Ti", "Ti", "Ti", "Ti", "Al", "Al", "Al", "Al", "Al", "Cu", "Cu", "Cu", "Cu", "Cu", "Cu", "Cu", "Cu", "Cu", "Cu", "Al", "Al", "Al", "Ti", "Al", "Ti", "Ti", "Ti", "Al", "Ti", "Cu", "Cu", "Cu", "Cu", "Cu", "Cu", "Cu", "Cu", "Cu", "Cu", "Ti", "Ti", "Ti", "Ti", "Ti", "Al", "Al", "Al", "Al", "Al", "Cu", "Cu", "Cu", "Cu", "Cu", "Cu", "Cu", "Cu", "Cu", "Cu"], "cartesian_positions_angstrom": [[-6.373, 0.014, -18.06], [-7.195, -5.929, -18.016], [-9.797, -2.535, -18.017], [-3.789, -3.408, -18.046], [-0.454, -0.814, -18.06], [-10.208, -5.519, -18.009], [-6.776, -2.945, -18.005], [-4.246, -6.357, -17.972], [-3.347, -0.452, -17.962], [-9.394, 0.478, -17.963], [-4.627, 1.254, -16.649], [-8.119, -1.23, -16.64], [-8.498, -4.231, -16.576], [-7.742, 1.782, -16.563], [-4.994, -1.75, -16.556], [-5.482, -4.565, -16.514], [-11.502, -3.908, -16.514], [-5.928, -7.646, -16.484], [-2.564, -5.071, -16.478], [-2.124, -2.106, -16.403], [-6.371, 0.014, -15.284], [-9.933, -2.622, -15.153], [-7.06, -5.844, -15.16], [-0.382, -0.772, -15.002], [-3.864, -3.452, -14.999], [-7.012, -2.816, -14.976], [-5.728, 2.836, -14.979], [-4.246, -6.36, -14.853], [-9.298, 0.237, -14.751], [-3.443, -0.192, -14.75], [-2.126, -2.104, -13.951], [-5.245, -1.584, -13.931], [-7.493, 1.606, -13.921], [-8.373, -6.357, -13.295], [-8.608, -2.131, -13.288], [-4.268, -7.917, -12.4], [-4.219, -4.811, -12.398], [-8.531, 0.073, -11.86], [-4.209, -0.06, -11.856], [-8.491, -4.245, -11.742], [-10.803, -4.239, -10.55], [-6.182, -4.254, -10.547], [-1.953, -0.018, -10.543], [-2.289, -4.226, -10.54], [-6.371, 0.002, -10.397], [-6.385, 2.189, -8.932], [-10.626, -2.111, -8.979], [-6.363, -6.383, -8.978], [-6.357, -2.185, -8.931], [-2.124, -2.121, -8.963], [-8.495, -6.372, -7.501], [-8.495, -2.124, -7.501], [-4.247, -6.372, -7.501], [-4.247, -2.124, -7.501], [-8.495, 2.124, -7.501], [-8.495, -4.248, -6.048], [-8.495, 0.0, -6.048], [-4.247, -4.248, -6.048], [-4.247, 0.0, -6.048], [0.0, 0.0, -6.048], [-10.618, -4.248, -4.501], [-10.618, 0.0, -4.501], [-6.371, -4.248, -4.501], [-6.371, 0.0, -4.501], [-2.124, 0.0, -4.501], [-6.371, 2.124, -2.952], [-10.618, -2.124, -2.952], [-6.371, -6.372, -2.952], [-6.371, -2.124, -2.952], [-2.124, -2.124, -2.952], [-8.495, -6.372, -1.5], [-8.495, -2.124, -1.5], [-4.247, -6.372, -1.5], [-4.247, -2.124, -1.5], [-8.495, 2.124, -1.5], [-8.495, -4.248, -0.047], [-8.495, 0.0, -0.047], [-4.247, -4.248, -0.047], [-4.247, 0.0, -0.047], [0.0, 0.0, -0.047], [-10.618, -4.248, 1.5], [-10.618, 0.0, 1.5], [-6.371, -4.248, 1.5], [-6.371, 0.0, 1.5], [-2.124, 0.0, 1.5], [-6.371, 2.124, 3.048], [-10.618, -2.124, 3.048], [-6.371, -6.372, 3.048], [-6.371, -2.124, 3.048], [-2.124, -2.124, 3.048], [-8.495, -6.372, 4.501], [-8.495, -2.124, 4.501], [-4.247, -6.372, 4.501], [-4.247, -2.124, 4.501], [-8.495, 2.124, 4.501], [-8.495, -4.248, 5.954], [-8.495, 0.0, 5.954], [-4.247, -4.248, 5.954], [-4.247, 0.0, 5.954], [0.0, 0.0, 5.954], [-10.618, -4.248, 7.501], [-10.618, 0.0, 7.501], [-6.371, -4.248, 7.501], [-6.371, 0.0, 7.501], [-2.124, 0.0, 7.501], [-6.291, 2.145, 9.13], [-10.727, -2.135, 9.031], [-6.423, -6.408, 9.059], [-6.471, -2.141, 9.021], [-2.04, -2.09, 9.022], [-4.267, -2.2, 10.336], [-8.45, 2.448, 10.513], [-8.627, -2.086, 10.452], [-4.313, -6.516, 10.555], [-8.375, -6.337, 10.682], [-8.708, 0.202, 11.566], [-4.314, -4.302, 11.733], [-4.531, -0.154, 11.77], [-12.282, -4.13, 12.418], [-9.19, -2.979, 12.827], [-7.013, -6.362, 12.933], [-6.751, -0.261, 13.207], [-2.266, -0.424, 13.361], [-6.449, -3.888, 13.327], [-2.252, -4.075, 13.352], [-9.258, -5.906, 13.881], [-10.712, -4.146, 14.944], [-1.587, -2.346, 15.068], [-4.571, -4.839, 15.008], [-6.971, -1.893, 15.086], [-3.716, 0.734, 15.233], [-5.024, -7.844, 15.171], [-6.839, 1.241, 15.198], [-10.06, -1.276, 15.236], [-7.578, -4.766, 15.399], [-4.257, -2.085, 15.465], [-8.088, 2.962, 16.493], [-3.358, -6.626, 16.591], [-8.485, 0.014, 16.638], [-8.869, -3.008, 16.651], [-5.156, 2.512, 16.69], [-6.237, -6.326, 16.715], [-5.557, -0.344, 16.757], [-2.92, -3.843, 16.811], [-2.471, -0.788, 16.884], [-5.867, -3.483, 16.869], [-10.618, -4.234, 18.093], [-7.208, -1.696, 18.158], [-9.698, 1.711, 18.167], [-4.984, -8.048, 18.165], [-3.802, 0.899, 18.195], [-6.825, 1.322, 18.179], [-10.139, -1.297, 18.191], [-7.652, -4.694, 18.216], [-4.601, -5.111, 18.227], [-4.202, -2.09, 18.281], [-8.466, 0.001, 19.656], [-11.827, -2.542, 19.685], [-2.449, -0.803, 19.647], [-5.941, -3.413, 19.644], [-9.37, -5.937, 19.67], [-5.541, -0.367, 19.634], [-8.891, -2.977, 19.66], [-8.038, 3.004, 19.702], [-2.891, -3.83, 19.647], [-6.311, -6.386, 19.661], [-9.736, 1.7, 21.18], [-4.623, -5.079, 21.172], [-3.8, 0.855, 21.155], [-7.187, -1.689, 21.164], [-10.579, -4.224, 21.17], [-4.212, -2.098, 21.132], [-7.618, -4.683, 21.146], [-6.784, 1.292, 21.172], [-10.146, -1.267, 21.183], [-5.051, -8.057, 21.171], [-2.966, -3.802, 22.669], [-6.327, -6.376, 22.638], [-5.506, -0.393, 22.651], [-8.846, -2.976, 22.668], [-8.036, 2.99, 22.685], [-8.423, -0.0, 22.702], [-11.894, -2.531, 22.698], [-2.518, -0.832, 22.651], [-5.917, -3.391, 22.61], [-9.307, -5.939, 22.655]]}}], "notes_on_the_results": {"notes": ["in cells 1 and 2 the two interfaces together are rich in the semiconductor's anions, as the search could choose among a face's endings and add atoms; a real contact with fewer to draw on could have another barrier", "at electron barriers under 0.10 eV the Fermi level is inside r²SCAN's own conduction band, whose electrons may hold the barrier up", "the search could add or remove atoms at the chemical potentials given, as if from a reservoir, and the interface energy includes what that gained; had the two crystals been their only source, with pure elements left over or the alloy's proportions shifted, the same cells would give 1.07 J/m², or less if those elements reacted in turn", "along (001) this ordered alloy is a stack of pure planes, and the search tried only three of each face's four endings, so which parent compound's layer meets the contact, and a surplus of up to a plane, may come from that limit or from only a slight preference"]}, "run_times": ["structure search with the learned potential PET-MAD, 2 runs (71 to 186 atoms): 541 to 1,404 s each on 16 vCPUs (AMD EPYC).", "r²SCAN relaxation in our DFT code, 2 runs (71 to 186 atoms): 39 to 370 s each on 16 vCPUs (AMD EPYC, Intel Xeon).", "r²SCAN single point in our DFT code (71 atoms): 186 s on 16 vCPUs (AMD EPYC).", "r²SCAN single point in our DFT code (186 atoms): 242 s on 60 vCPUs (AMD EPYC)."]}